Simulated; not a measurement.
{"formula": "RbBa4Sb3O", "space_group": "I4/mcm", "property": "band gap", "method": {"name": "HSE06, without phonons or spin–orbit coupling, but for the values that name the coupling", "program": "dft", "known_error": "In our tests on 150 semiconductors to which it gave 1 to 4 eV, HSE06 missed the measured gap by 0.3 eV on average, and was up to about 1 eV too narrow in ionic ones."}, "notes": ["HSE06's band edges were sought on its k-mesh, at points where the ground state's bands lie at or near their edges, and where its own levels pointed to a narrower gap. So a place that symmetry doesn't fix is usually taken from those bands, and is only rough.", "The change that spin–orbit coupling makes to the gap is from HSE06 made self-consistent with it.", "Coordinates of k are in the reciprocal axes of the conventional cell."], "structure": {"cell": {"a": 8.954, "c": 16.461}, "sites": [["Rb", "4c", 0, 0, 0], ["Ba", "16l", 0.1577, 0.6577, 0.1549], ["Sb", "4a", 0, 0, 0.25], ["Sb", "8h", 0.3863, 0.8863, 0], ["O", "4b", 0, 0.5, 0.25]], "relaxed_in": "r²SCAN+rVV10", "starting_structure": "a calculated one from the Materials Project"}, "values": {"band_gap_eV": 1.55, "gap_type": "indirect", "valence_top_at": "zone-boundary point k = (0.5, 0.5, 0)", "conduction_bottom_at": "near k = (0.3, 0.3, 0)", "least_direct_gap_eV": 1.66, "least_direct_gap_at": "near k = (0.3, 0.3, 0)", "band_gap_with_spin_orbit_eV": 1.52, "least_direct_gap_with_spin_orbit_eV": 1.62}, "ground_state": {"method": "r²SCAN+rVV10", "program": "dft", "energy_above_hull_meV_per_atom": 0, "band_gap_eV": 1.17, "band_gap_with_spin_orbit_eV": 1.14, "magnetic_order": "none"}, "notes_on_the_results": {"notes": ["At their nearest, the two edges' k-points lie 0.20 Å⁻¹ apart."]}, "run_times": {"this_property": ["HSE06 single point with band energies (18 atoms, 3×3×3 k-mesh, bands at 5 k-points): 55 s on 32 vCPUs (AMD EPYC).", "HSE06 single point with band energies (18 atoms, 9 k-points, bands at 2 k-points): 27 s on 16 vCPUs (AMD EPYC).", "HSE06+SOC single point with band energies (18 atoms, 9 k-points, bands at 2 k-points): 2.7 min on 32 vCPUs (AMD EPYC).", "Together these used 2.0 vCPU-hours."]}}